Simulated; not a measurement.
{"material": "HfO2 with Gd on 12.5% of the cation sites, Ce on 6.25% of the cation sites and compensating vacancies on 3.12% of the O sites, stress-free", "wanted": "its permittivity, stiffness and piezoelectric constants", "series": ["Fluorite oxides with 4 Gd on cation sites, 2 Ce on cation sites and 2 anion vacancies, in a cell of 32 formula units, stress-free: the host changes", "HfO2 with 4 X on cation sites, 2 Ce on cation sites and 2 anion vacancies, in a cell of 32 formula units, stress-free: the element X changes", "HfO2 with 4 Gd on cation sites, 2 X on cation sites and 2 anion vacancies, in a cell of 32 formula units, stress-free: the element X changes", "HfO2 with 2n Gd on cation sites, n Ce on cation sites and n anion vacancies, in a cell of 32 formula units, stress-free: the number n changes"], "method": "Plane-wave PAW DFT in our DFT code, at 0 K, in a neutral periodic cell of 32 formula units, Hf26Gd4Ce2O62, with a smooth cutoff centred at 570 eV (510 in HSE06). Structures were searched with the learned potential PET-MAD, and relaxed on the forces of r²SCAN+rVV10. The cations are in one fixed quasi-random arrangement. Vacancies and guest anions are on the lowest sites that a search of each stress-free phase found. The search for the tetragonal phase leans against forms in which Hf and Zr lose their eighth bond, so such a form can lie lower. The cell's edges are relaxed and its angles held, but for the monoclinic one. The 4f shell of Gd is held in the core. Values in r²SCAN, PBEsol, LDA and HSE06 are each relaxed again in that functional, on its own lattice. Gaps are between the last filled and the first empty level on four k-points that include Γ, after a search for lower electronic states. Optical permittivities and Born charges are by perturbation theory, on k-points that our DFT code refines. The ions' harmonic response, the stiffness and the Berry phases are by finite differences on the k-point (¼, ¼, ¼), and in HSE06 on those four points.", "definitions": "Permittivities are relative and at fixed strain, stiffnesses are at fixed field, and piezoelectric constants are the proper ones. All are those of one domain, with no part from moving walls, hopping defects or a change of phase. Axes 1, 2 and 3 are x, y and z, which lie along or near each cell's a, b and c. In the polar phase a is the long axis, and c points along the polarisation as counted from the fluorite structure. The tetragonal phase has a cell like the fluorite's, and its fourfold axis is that of its largest shift, which is usually a. d33f is along c, with the plane across it clamped. A mean is a third of the trace. The effective polar frequency is that at which one vibration with all the Born charges' strength would give the ions' part of the permittivity. The shifts are means along axis 3, for a field or a strain along it, and linearity is tested only there. Coordinations are Hoppe's effective ones.", "known_errors": ["Mean errors of r²SCAN+rVV10 against measurements at room temperature, with marks that were set beforehand: monoclinic and polar fluorites' static permittivity, 17% on 4 values (mark 25%); bulk yttria-stabilised zirconia's static permittivity, 21% on 4 values (mark 20%) and 44% on 1 change with doping, which misses; doped tetragonal and cubic films' static permittivity, 41% on 6 values (mark 25%), which misses; yttria-stabilised zirconia's optical permittivity, 9% on 1 value (mark 10%).", "For HfO2 and its alloys alone, the sizes were off by these amounts: static permittivity −31 to +145% (8 values).", "For ZrO2 and its alloys alone, the sizes were off by these amounts: static permittivity −11 to +27% (6 values); optical permittivity +9% (1 value).", "Laboratories differ by up to about half on these permittivities. Stiffnesses, piezoelectric constants, strained films and uncompensated vacancies weren't checked against measurements.", "Against denser k-meshes, in one or two doped cells, the semilocal permittivities, stiffnesses and e33 moved by 0.2% at most, and the shears' e by under 2%, but the one k-point splits tetragonal HfO2's two equal principal values by up to 6%.", "In 16 polar cells VASP, along our DFT code's patterns of shifts, differed on average by 2.9% in the ions' part of ε33, 3.7% in e33 and 0.6% in C33.", "In 3 doped hafnias, the standard deviation between two or three quasi-random arrangements was 0 to 2% in the monoclinic phase's mean static permittivity, 1 to 5% in the polar one's, 18 to 39% in the tetragonal one's and 7 to 43% in e33.", "In 5 doped zirconias, the standard deviation between two or three quasi-random arrangements was 0 to 1% in the monoclinic phase's mean static permittivity, 1 to 10% in the polar one's, 2 to 7% in the tetragonal one's and 3 to 32% in e33."], "doubts": ["Some of these results are doubtful; see the notes after them."], "phases": {"polar orthorhombic (Pca2₁)": {"mean_static_permittivity": {"r²SCAN+rVV10": 25.2, "r²SCAN": 26.2}, "static_permittivity_11_22_33": {"r²SCAN+rVV10": [21.1, 26.3, 28.0], "r²SCAN": [21.8, 27.4, 29.4]}, "mean_optical_permittivity": {"r²SCAN+rVV10": 4.79, "r²SCAN": 4.77}, "e33_C_per_m2": {"r²SCAN+rVV10": -0.51, "r²SCAN": -0.49}, "e31_C_per_m2": {"r²SCAN+rVV10": -0.41, "r²SCAN": -0.58}, "e32_C_per_m2": {"r²SCAN+rVV10": -0.63, "r²SCAN": -0.65}, "e15_C_per_m2": {"r²SCAN+rVV10": 0.2, "r²SCAN": 0.16}, "e24_C_per_m2": {"r²SCAN+rVV10": 0.52, "r²SCAN": 0.53}, "d33_pm_per_V": {"r²SCAN+rVV10": -0.8, "r²SCAN": -0.7}, "d31_pm_per_V": {"r²SCAN+rVV10": -0.1, "r²SCAN": -0.6}, "d32_pm_per_V": {"r²SCAN+rVV10": -1.1, "r²SCAN": -1.1}, "d15_pm_per_V": {"r²SCAN+rVV10": 3.4, "r²SCAN": 3.1}, "d24_pm_per_V": {"r²SCAN+rVV10": 7.2, "r²SCAN": 7.7}, "d33f_pm_per_V": {"r²SCAN+rVV10": -1.26, "r²SCAN": -1.21}, "C11_C22_C33_GPa": {"r²SCAN+rVV10": [364, 407, 396], "r²SCAN": [346, 400, 390]}, "C23_C13_C12_GPa": {"r²SCAN+rVV10": [139, 117, 136], "r²SCAN": [134, 109, 128]}, "C44_C55_C66_GPa": {"r²SCAN+rVV10": [74, 66, 76], "r²SCAN": [71, 62, 72]}, "Hill_bulk_and_shear_moduli_GPa": {"r²SCAN+rVV10": [216, 90], "r²SCAN": [207, 87]}, "gap_eV": {"r²SCAN+rVV10": 2.07, "r²SCAN": 2.05}, "lattice_constants_A": {"r²SCAN+rVV10": [5.234, 5.12, 5.129], "r²SCAN": [5.252, 5.132, 5.143]}, "no_value": {"PBEsol": "It distorted past our own limits for counting it as that phase, or changed its variant. It ended 0.33 Å rms from the pure polar phase, with 7 atoms over 0.7 Å from its sites, and 41% of the way to the tetragonal phase.", "LDA": "It distorted past our own limits for counting it as that phase, or changed its variant. It ended 0.33 Å rms from the pure polar phase, with 7 atoms over 0.7 Å from its sites, and 42% of the way to the tetragonal phase.", "HSE06": "It distorted past our own limits for counting it as that phase, or changed its variant. It ended 0.33 Å rms from the pure polar phase, with 6 atoms over 0.7 Å from its sites, and 43% of the way to the tetragonal phase."}, "what_explains_them_in_r²SCAN+rVV10": {"volume_per_cation_site_A3": 34.36, "density_g_per_cm3": 9.879, "by_element": {"Gd": {"coordination": 6.8, "bond_A": 2.324, "bader_charge_e": 2.2, "mean_born_charge_e": 4.0, "shift_against_O_pm_per_MV_per_cm": 1.14, "shift_against_O_pm_per_percent_of_strain": -0.44}, "Hf": {"coordination": 6.6, "bond_A": 2.129, "bader_charge_e": 2.73, "mean_born_charge_e": 5.21, "shift_against_O_pm_per_MV_per_cm": 0.99, "shift_against_O_pm_per_percent_of_strain": -0.43}, "Ce": {"coordination": 7.6, "bond_A": 2.318, "bader_charge_e": 2.41, "mean_born_charge_e": 5.26, "shift_against_O_pm_per_MV_per_cm": 0.95, "shift_against_O_pm_per_percent_of_strain": -0.75}, "O": {"coordination": 3.4, "bond_A": 2.154, "bader_charge_e": -1.36, "mean_born_charge_e": -2.61}}, "largest_shear_stress_that_the_held_shape_leaves_GPa": 1.5, "anions'_mean_polar_shift_A": 0.16, "vacancies'_and_guest_anions'_sites": [{"what": "anion vacancy", "bonded_sites": ["Gd", "Hf", "Hf"], "nearest_dopant_A": 2.2, "nearest_vacancy_A": 5.8}, {"what": "anion vacancy", "bonded_sites": ["Gd", "Hf", "Hf"], "nearest_dopant_A": 2.0, "nearest_vacancy_A": 5.8}], "effective_polar_frequency_per_cm": 269, "ions'_part_of_the_permittivity_33": {"linear": 23.2, "between fields of ±1 MV/cm": 23.3}, "with_the_ions_clamped": {"e33_C_per_m2": 0.37, "C33_GPa": 439}, "ions'_part_of_e33_C_per_m2": {"linear": -0.88, "between strains of ±0.5%": -0.88}}}, "tetragonal (P4₂/nmc)": {"mean_static_permittivity": {"r²SCAN+rVV10": 28.0, "r²SCAN": 28.6, "PBEsol": 29.6, "LDA": 30.1, "HSE06": 29.0}, "static_permittivity's_principal_values": {"r²SCAN+rVV10": [26.4, 27.7, 30.0], "r²SCAN": [26.2, 27.6, 32.0], "PBEsol": [27.4, 28.6, 32.7], "LDA": [25.9, 27.9, 36.5], "HSE06": [24.7, 26.6, 35.8]}, "mean_optical_permittivity": {"r²SCAN+rVV10": 4.83, "r²SCAN": 4.8, "PBEsol": 5.26, "LDA": 5.28, "HSE06": 4.43}, "Hill_bulk_and_shear_moduli_GPa": {"r²SCAN+rVV10": [205, 75]}, "gap_eV": {"r²SCAN+rVV10": 2.05, "r²SCAN": 2.01, "PBEsol": 1.83, "LDA": 1.9, "HSE06": 3.68}, "lattice_constants_A": {"r²SCAN+rVV10": [5.209, 5.122, 5.128], "r²SCAN": [5.234, 5.133, 5.144], "PBEsol": [5.201, 5.117, 5.123], "LDA": [5.149, 5.074, 5.08], "HSE06": [5.229, 5.13, 5.143]}, "share_of_Hf_and_Zr_with_eight_bonds_of_those_that_vacancies_allow": {"r²SCAN+rVV10": 0.36, "r²SCAN": 0.15, "PBEsol": 0.36, "LDA": 0.36, "HSE06": 0.21}, "what_explains_them_in_r²SCAN+rVV10": {"volume_per_cation_site_A3": 34.2, "density_g_per_cm3": 9.925, "by_element": {"Gd": {"coordination": 7.2, "bond_A": 2.339, "bader_charge_e": 2.22, "mean_born_charge_e": 4.05, "shift_against_O_pm_per_MV_per_cm": 0.8}, "Hf": {"coordination": 6.6, "bond_A": 2.131, "bader_charge_e": 2.73, "mean_born_charge_e": 5.23, "shift_against_O_pm_per_MV_per_cm": 1.0}, "Ce": {"coordination": 7.4, "bond_A": 2.329, "bader_charge_e": 2.41, "mean_born_charge_e": 5.31, "shift_against_O_pm_per_MV_per_cm": 0.98}, "O": {"coordination": 3.4, "bond_A": 2.157, "bader_charge_e": -1.36, "mean_born_charge_e": -2.62}}, "largest_shear_stress_that_the_held_shape_leaves_GPa": 1.3, "anions'_mean_tetragonal_shift_along_a_b_c_A": [0.22, 0.01, 0.01], "vacancies'_and_guest_anions'_sites": [{"what": "anion vacancy", "bonded_sites": ["Gd", "Hf", "Hf", "Hf"], "nearest_dopant_A": 2.1, "nearest_vacancy_A": 3.3}, {"what": "anion vacancy", "bonded_sites": ["Gd", "Hf", "Hf", "Hf"], "nearest_dopant_A": 2.1, "nearest_vacancy_A": 3.3}], "effective_polar_frequency_per_cm": 253, "ions'_part_of_the_permittivity_33": {"linear": 23.6, "between fields of ±1 MV/cm": 23.9}}}, "monoclinic (P2₁/c)": {"mean_static_permittivity": {"r²SCAN+rVV10": 18.5, "r²SCAN": 18.9, "PBEsol": 19.2, "LDA": 18.4, "HSE06": 18.0}, "static_permittivity's_principal_values": {"r²SCAN+rVV10": [16.6, 18.4, 20.6], "r²SCAN": [16.8, 18.8, 20.9], "PBEsol": [17.2, 19.1, 21.3], "LDA": [16.6, 18.2, 20.5], "HSE06": [16.1, 18.0, 19.9]}, "mean_optical_permittivity": {"r²SCAN+rVV10": 4.59, "r²SCAN": 4.56, "PBEsol": 4.97, "LDA": 5.0, "HSE06": 4.23}, "Hill_bulk_and_shear_moduli_GPa": {"r²SCAN+rVV10": [191, 84]}, "gap_eV": {"r²SCAN+rVV10": 2.11, "r²SCAN": 2.11, "PBEsol": 1.9, "LDA": 1.92, "HSE06": 3.92}, "lattice_constants_A": {"r²SCAN+rVV10": [5.362, 5.192, 5.203], "r²SCAN": [5.382, 5.21, 5.215], "PBEsol": [5.356, 5.194, 5.206], "LDA": [5.304, 5.148, 5.165], "HSE06": [5.382, 5.218, 5.212]}, "what_explains_them_in_r²SCAN+rVV10": {"angles_deg": [90.0, 90.0, 98.6], "volume_per_cation_site_A3": 35.8, "density_g_per_cm3": 9.482, "by_element": {"Gd": {"coordination": 6.6, "bond_A": 2.306, "bader_charge_e": 2.2, "mean_born_charge_e": 3.99, "shift_against_O_pm_per_MV_per_cm": 0.6}, "Hf": {"coordination": 6.5, "bond_A": 2.122, "bader_charge_e": 2.71, "mean_born_charge_e": 5.11, "shift_against_O_pm_per_MV_per_cm": 0.55}, "Ce": {"coordination": 6.7, "bond_A": 2.27, "bader_charge_e": 2.4, "mean_born_charge_e": 5.29, "shift_against_O_pm_per_MV_per_cm": 0.63}, "O": {"coordination": 3.3, "bond_A": 2.144, "bader_charge_e": -1.36, "mean_born_charge_e": -2.57}}, "vacancies'_and_guest_anions'_sites": [{"what": "anion vacancy", "bonded_sites": ["Gd", "Hf", "Hf"], "nearest_dopant_A": 2.2, "nearest_vacancy_A": 6.3}, {"what": "anion vacancy", "bonded_sites": ["Hf", "Hf", "Hf"], "nearest_dopant_A": 3.6, "nearest_vacancy_A": 6.3}], "effective_polar_frequency_per_cm": 319, "ions'_part_of_the_permittivity_33": {"linear": 13.7, "between fields of ±1 MV/cm": 13.7}}}}, "changes": {"from": "HfO2, stress-free", "the polar phase's mean static permittivity": {"r²SCAN+rVV10": 4.3, "r²SCAN": 4.6, "methods_agree_on_the_sign": "yes"}, "the polar phase's e33, in C/m²": {"r²SCAN+rVV10": 0.89, "r²SCAN": 0.78, "methods_agree_on_the_sign": "yes"}, "the polar phase's d33 with its plane clamped, in pm/V": {"r²SCAN+rVV10": 2.16, "r²SCAN": 1.89, "methods_agree_on_the_sign": "yes"}, "the tetragonal phase's mean static permittivity": {"r²SCAN+rVV10": -51.6, "r²SCAN": -93.5, "PBEsol": -55.8, "LDA": -26.1, "HSE06": -52.3, "methods_agree_on_the_sign": "yes"}, "the monoclinic phase's mean static permittivity": {"r²SCAN+rVV10": 1.2, "r²SCAN": 1.3, "PBEsol": 1.0, "LDA": 0.9, "HSE06": 1.0, "methods_agree_on_the_sign": "yes"}}, "r²SCAN+rVV10_structure_of_the_polar_phase": {"cell_A": [[10.468, 0.0, 0.0], [0.0, 10.239, 0.0], [0.0, 0.0, 10.259]], "fractional_positions": {"Gd": "0.9971 0.9814 0.9934; 0.5042 0.4964 0.4970; 0.4997 0.2542 0.2386; 0.2600 0.4908 0.7444", "Hf": "0.9855 0.9945 0.5061; 0.9964 0.7518 0.7444; 0.0179 0.7560 0.2592; 0.9815 0.4828 0.0100; 0.9943 0.4919 0.4970; 0.0126 0.2557 0.7497; 0.0146 0.2472 0.2483; 0.7623 0.9933 0.7491; 0.7713 0.9887 0.2521; 0.7349 0.7568 0.0115; 0.7351 0.7619 0.5024; 0.7623 0.4847 0.2535; 0.7378 0.2504 0.0000; 0.7357 0.2503 0.4909; 0.4805 0.0035 0.9903; 0.4905 0.9934 0.4991; 0.5138 0.7676 0.2436; 0.5013 0.4916 0.9980; 0.5152 0.2580 0.7464; 0.2649 0.0095 0.7352; 0.2675 0.9915 0.2577; 0.2571 0.7545 0.0238; 0.2347 0.7613 0.5165; 0.2375 0.4978 0.2440; 0.2351 0.2633 0.0014; 0.2371 0.2649 0.4942", "Ce": "0.7625 0.4995 0.7461; 0.4992 0.7548 0.7561", "O": "0.8479 0.8452 0.8668; 0.8821 0.8629 0.6231; 0.8700 0.8505 0.3770; 0.8876 0.8394 0.1305; 0.9406 0.5915 0.8431; 0.8598 0.6171 0.5802; 0.9204 0.5934 0.3249; 0.8257 0.5901 0.0792; 0.8727 0.3463 0.8811; 0.8908 0.3594 0.6219; 0.8674 0.3581 0.3785; 0.8807 0.3524 0.1320; 0.9314 0.0840 0.8052; 0.8190 0.0902 0.5694; 0.9375 0.0848 0.3285; 0.8187 0.0895 0.0810; 0.6119 0.8955 0.8829; 0.6336 0.8915 0.6243; 0.6211 0.8877 0.3790; 0.6373 0.8892 0.1325; 0.6434 0.6352 0.8705; 0.6199 0.6408 0.6191; 0.6456 0.6396 0.3532; 0.5789 0.6500 0.0994; 0.6124 0.3853 0.8726; 0.6398 0.3760 0.6215; 0.6270 0.3821 0.3657; 0.6395 0.3943 0.1150; 0.6841 0.1575 0.8197; 0.5698 0.1528 0.5719; 0.6854 0.1440 0.3262; 0.5722 0.1583 0.0545; 0.3423 0.8806 0.8810; 0.3805 0.8766 0.6237; 0.3664 0.8351 0.3769; 0.3932 0.8770 0.1214; 0.3662 0.6204 0.9060; 0.3603 0.6316 0.6035; 0.3506 0.6462 0.1861; 0.3768 0.3491 0.8740; 0.3823 0.3514 0.6203; 0.3512 0.3900 0.3691; 0.3692 0.3941 0.1125; 0.4310 0.0934 0.8146; 0.3207 0.0994 0.5679; 0.4309 0.0719 0.3300; 0.3277 0.1121 0.0902; 0.1114 0.8039 0.8900; 0.1283 0.8902 0.6389; 0.1197 0.8892 0.3863; 0.1465 0.8790 0.1398; 0.1062 0.6355 0.6251; 0.1602 0.6364 0.3751; 0.1045 0.6284 0.1045; 0.1124 0.3883 0.8786; 0.1295 0.3813 0.6145; 0.1066 0.3830 0.3693; 0.1275 0.3852 0.1255; 0.1738 0.1473 0.8387; 0.0775 0.1494 0.5811; 0.1867 0.1564 0.3270; 0.0774 0.1586 0.0831"}}, "notes_on_the_results": {"doubts": ["In every method the polar cell lies 41% of the way from the pure phase to the tetragonal phase, so its piezoelectric constants can be far from an undistorted one's.", "In every method the tetragonal cell has distorted with the cell's own period, and only 15 to 36% of the Hf and Zr that could have eight bonds keep them. That can halve its permittivity."]}, "run_times": ["one phase's search with PET-MAD, and its r²SCAN+rVV10 relaxations in our DFT code, 6 runs (94 atoms): 1,198 to 5,428 s each on 8 vCPUs (AMD EPYC).", "r²SCAN+rVV10 relaxations and responses to fields and strains, for 3 phases, in our DFT code (94 atoms): 4,488 s on 16 vCPUs (AMD EPYC).", "the phases relaxed again in r²SCAN, in our DFT code, with steps from PET-MAD (94 atoms): 339 s on 8 vCPUs (AMD EPYC).", "r²SCAN relaxations and responses to fields and strains, for 3 phases, in our DFT code (94 atoms): 3,034 s on 16 vCPUs (AMD EPYC).", "the phases relaxed again in PBEsol, in our DFT code, with steps from PET-MAD (94 atoms): 209 s on 8 vCPUs (AMD EPYC).", "PBEsol relaxations and responses to fields and strains, for 2 phases, in our DFT code (94 atoms): 817 s on 16 vCPUs (AMD EPYC).", "the phases relaxed again in LDA, in our DFT code, with steps from PET-MAD (94 atoms): 229 s on 8 vCPUs (AMD EPYC).", "LDA relaxations and responses to fields and strains, for 2 phases, in our DFT code (94 atoms): 612 s on 16 vCPUs (AMD EPYC).", "HSE06 relaxations and responses to fields and strains, for 3 phases, in our DFT code (94 atoms): 549 s on one H200."]}